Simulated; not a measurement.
{"film": "amorphous InGaZnO₄ (cooled at 3 K/ps)", "defect": "one added H", "method": "Plane-wave PAW DFT in VASP 6.6.1, with the potentials In_d, Ga_d_GW, Zn, O and H, at 450 eV, in a periodic amorphous cell of about 72 metal atoms, made self-consistent at the one k-point (¼, ¼, ¼). Each run begins with a rough one in PBEsol, which in a charged cell gives a BRMIX warning, as it starts from neutral atoms. Every run is a single point at a structure that r²SCAN relaxed in our DFT code, in a cell that a learned potential had quenched. A defect's structure is a minimum from a search about one site. It needn't be the lowest there, nor its charge the stable one. The cell has one defect for about 100 O, and a uniform background cancels any charge. Its O are matched to the perfect film's by the least movement, which also names any vacant site, and a distance from the defect is from the nearest of that site and its H. The O K edge is the absorption of X-rays by one O's 1s electron, in the dipole approximation, as the mean of three polarisations. The cell is made self-consistent, without spin, with a whole 1s electron or half of one taken from that O and from the cell, in the meta-GGA r²SCAN or LAK. With that density held, the empty levels are found at four special k-points. A line's energy is its level, plus the cost in total energy of the whole hole in the same functional, plus one constant for each method, which puts crystalline ZnO's highest peak at 537.6 eV, the median of seven published spectra, which span 1.1 eV. Lines are Gaussians, 1 eV wide at half height, and there are no vibrations or excitations of a second electron. Everything is for 528 to 548 eV. The edge is where the cross-section first reaches 0.25 Mb, the mean energy is weighted by it, and a peak is a maximum that stands out by 3% of the highest. An initial-state shift is the depth of r²SCAN's 1s level with no hole, less the mean in the perfect cell. For that, the levels of the half of the atoms that lie furthest from the defect are aligned with the perfect cell's. The O is the hydroxyl's, or at a vacancy the one within 4 Å whose level the vacancy changes most, up or down. It's compared with the O at the same site of the perfect film. A film's spectrum would be the mean over all its O. The initial-state shifts aren't corrected for the charged defect's periodic images or background. In, Ga and Zn count as bonded to O within 2.65, 2.35 and 2.5 Å, and to H within 2.45, 2.2 and 2.25, and H to O within 1.3.", "film's_making": "The film is modelled by 8 cubic, periodic and stoichiometric cells of 168 atoms, with no surface and no hydrogen of their own. A learned potential cooled each from a melt, at 3 K/ps from 1,900 to 700 K, at no pressure. r²SCAN relaxed the cells to zero pressure, though a cube keeps a shear stress of about 1 GPa, and aged them: it put a vacancy (neutral, and +2) or a proton at each O, or a hydride beside each metal atom, relaxed, undid that and relaxed again, and kept any form that was over 0.04 eV lower with no O–O or metal–metal bond. A wider search can still find lower ones. A sputtered or ALD film isn't made so, and its structure may differ.", "known_errors": "At three sites in r²SCAN with a whole hole, a 3×3×3 mesh in place of the four k-points changed the cross-section by 1% on average, and moved the edge and peaks by at most 0.1 eV, though a faint peak can come or go. No larger cell was tried, and no second code has repeated a spectrum.", "lab_check": "Six measured peaks of crystalline β-Ga₂O₃, In₂O₃ and Mg(OH)₂ were compared with our nearest ones. On the scale that we had fixed beforehand, from the highest peaks of ZnO and MgO, r²SCAN's with a whole hole were 1.0 eV off on average, or 30% of the peaks' spacing, which misses our bar of 15%. That matched different peaks of MgO, so after seeing the spectra we set the scale here on ZnO alone. On it the miss is 0.5 eV (15%) with a whole hole in either functional, which is no fresh test. Half a hole does as well on the oxides, but gives no separate first peak in the hydroxide. The heights weren't checked, and we found no measured spectrum of a film like these or of a defect.", "series": "O K edges: added H atoms in amorphous InGaZnO₄ (cooled at 3 K/ps)", "cell": {"name": "cell 3, site 85", "atoms_with_no_defect": "In24 Ga24 Zn24 O96", "side_Å": 12.85, "film's_density_g/cm³": 5.88}, "charge": "+1", "hydrogen_is": "a hydroxyl", "atoms_within_4_Å_of_the_defect_or_described_below,_by_their_numbers_in_this_cell,_xyz_in_Å": "H 168: 0.00 0.00 0.00; O 130: 0.63 0.53 0.54; O 103: -1.07 -0.90 -1.33; In 13: 0.26 2.57 0.02; Zn 59: -0.04 -2.48 -0.81; In 19: 2.33 -0.62 1.01; Ga 41: -1.04 0.53 -2.44; O 95: -1.15 2.05 -1.41; Zn 50: -2.56 -1.36 -0.07; O 85: -1.27 -2.59 0.72; O 118: 1.75 -2.51 0.07; O 160: -1.63 2.28 1.34; O 162: 3.31 -0.37 -0.81; Zn 70: -2.25 0.90 2.57; O 87: 0.42 0.75 -3.55; O 139: -3.03 -0.72 1.95; Zn 52: -2.84 2.32 -0.32; O 136: 1.71 -1.32 2.98; O 164: -3.77 0.41 -0.23; O 128: 1.19 3.07 1.94; O 126: 2.05 2.91 -1.46", "about_this_form": ["The film doesn't go back once this defect is undone, so its changes include a lasting rearrangement."], "O": "atom 130", "is": "a hydroxyl's O", "neighbours_(and_how_many_O_each_metal_has)": "In at 2.11 Å (6 O), In at 2.14 Å (6 O); H at 0.980 Å", "from_the_defect_Å": 0.98, "in_the_perfect_film": "Zn at 1.94 Å (4 O), In at 2.07 Å (6 O), In at 2.10 Å (6 O)", "moved_from_there_Å": 0.16, "initial-state_shift_in_r²SCAN_eV": 0.44, "of_which_the_change_from_the_perfect_film_eV": 0.87, "absorption_in_the_perfect_film": {"cross-section_in_Mb_at_every_0.5_eV_from_528_eV": {"r²SCAN, whole hole": "0.00 0.00 0.00 0.00 0.01 0.04 0.12 0.27 0.49 0.71 0.87 0.88 0.79 0.72 0.64 0.65 0.74 0.77 0.83 0.87 0.73 0.61 0.59 0.63 0.63 0.53 0.43 0.36 0.30 0.30 0.29 0.29 0.33 0.36 0.33 0.29 0.28 0.33 0.38 0.39 0.36", "r²SCAN, half a hole": "0.00 0.00 0.00 0.01 0.04 0.09 0.16 0.29 0.46 0.68 0.84 0.86 0.83 0.77 0.70 0.78 0.87 0.88 0.91 0.92 0.84 0.82 0.89 0.96 0.87 0.70 0.56 0.44 0.39 0.37 0.35 0.39 0.42 0.39 0.34 0.31 0.34 0.39 0.42 0.43 0.39", "LAK, whole hole": "0.00 0.00 0.00 0.00 0.01 0.05 0.12 0.28 0.50 0.74 0.92 0.91 0.79 0.69 0.62 0.65 0.72 0.73 0.79 0.82 0.67 0.57 0.57 0.62 0.62 0.52 0.42 0.36 0.31 0.30 0.29 0.29 0.32 0.35 0.32 0.29 0.28 0.33 0.38 0.37 0.35"}, "peaks_in_eV_(and_Mb)": {"r²SCAN, whole hole": "533.2 (0.90), 537.4 (0.88), 539.8 (0.64), 544.4 (0.36)", "r²SCAN, half a hole": "533.3 (0.87), 537.3 (0.94), 539.5 (0.96), 544.0 (0.42), 547.3 (0.43)", "LAK, whole hole": "533.2 (0.94), 537.3 (0.83), 539.8 (0.64), 544.5 (0.35), 547.2 (0.38)"}, "edge_eV": {"r²SCAN, whole hole": 531.46, "r²SCAN, half a hole": 531.38, "LAK, whole hole": 531.43}, "mean_energy_eV": {"r²SCAN, whole hole": 538.23, "r²SCAN, half a hole": 538.44, "LAK, whole hole": 538.19}}, "absorption_with_the_defect": {"cross-section_in_Mb_at_every_0.5_eV_from_528_eV": {"r²SCAN, whole hole": "0.00 0.00 0.00 0.00 0.00 0.00 0.00 0.00 0.02 0.07 0.20 0.40 0.57 0.68 0.79 0.89 0.91 0.84 0.89 1.04 1.22 1.33 1.19 0.92 0.73 0.62 0.56 0.55 0.51 0.45 0.39 0.33 0.32 0.32 0.30 0.31 0.34 0.35 0.33 0.30 0.32", "r²SCAN, half a hole": "0.00 0.00 0.00 0.00 0.00 0.00 0.00 0.02 0.05 0.11 0.20 0.34 0.47 0.58 0.60 0.62 0.61 0.63 0.70 0.80 0.95 1.13 1.29 1.38 1.32 1.13 0.99 0.90 0.78 0.66 0.51 0.46 0.48 0.43 0.39 0.40 0.41 0.39 0.34 0.36 0.38", "LAK, whole hole": "0.00 0.00 0.00 0.00 0.00 0.00 0.00 0.00 0.02 0.06 0.17 0.36 0.56 0.71 0.83 0.94 0.97 0.87 0.87 1.01 1.16 1.28 1.17 0.89 0.70 0.60 0.55 0.54 0.51 0.45 0.41 0.35 0.32 0.32 0.30 0.30 0.33 0.34 0.33 0.31 0.31"}, "peaks_in_eV_(and_Mb)": {"r²SCAN, whole hole": "535.8 (0.92), 538.5 (1.33), 546.3 (0.35)", "r²SCAN, half a hole": "539.6 (1.38)", "LAK, whole hole": "535.8 (0.98), 538.5 (1.28), 546.5 (0.34)"}, "edge_eV": {"r²SCAN, whole hole": 533.14, "r²SCAN, half a hole": 533.18, "LAK, whole hole": 533.24}, "mean_energy_eV": {"r²SCAN, whole hole": 539.18, "r²SCAN, half a hole": 539.89, "LAK, whole hole": 539.18}}, "change_from_the_perfect_film_eV": {"edge": {"r²SCAN, whole hole": 1.68, "r²SCAN, half a hole": 1.8, "LAK, whole hole": 1.81}, "mean energy": {"r²SCAN, whole hole": 0.95, "r²SCAN, half a hole": 1.46, "LAK, whole hole": 0.99}}, "run_times": ["r²SCAN ground state, with core levels and field gradients, in VASP, 2 runs (168 to 169 atoms): 471 to 847 s each on 16 vCPUs (AMD EPYC, Intel Xeon).", "r²SCAN single point with a core hole, and its absorption at that density, in VASP, 2 runs (168 to 169 atoms): 1,463 to 2,271 s each on 16 vCPUs (AMD EPYC, Intel Xeon).", "r²SCAN single point with half a core hole, and its absorption at that density, in VASP, 2 runs (168 to 169 atoms): 2,035 to 2,038 s each on 16 vCPUs (Intel Xeon).", "LAK single point with a core hole, and its absorption at that density, in VASP, 2 runs (168 to 169 atoms): 2,100 to 3,061 s each on 16 vCPUs (AMD EPYC, Intel Xeon).", "LAK ground state, with core levels and field gradients, in VASP, 2 runs (168 to 169 atoms): 971 to 994 s each on 16 vCPUs (AMD EPYC)."]}